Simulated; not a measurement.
{"formula": "C14H10CdN6Zn", "space_group": "Cccm", "property": "band gap", "method": {"name": "HSE06, without phonons or spin–orbit coupling, but for the values that name the coupling", "program": "dft", "known_error": "In our tests on crystals other than halides to which it gave 4 to 6 eV, HSE06 missed 14 measured band gaps by 0.4 eV on average, nearly always too narrow, and 28 edges of absorption by as much, either way."}, "caution": "The crystal's structure or ground state is in some doubt; see the notes after the results.", "structure": {"cell": {"a": 9.053, "b": 13.621, "c": 14.221}, "sites": [["Cd", "4e", 0.25, 0.25, 0], ["Zn", "4a", 0, 0, 0.25], ["C", "8l", 0.2698, 0.6051, 0], ["C", "16m", 0.056, 0.3365, 0.4191], ["C", "16m", 0.1195, 0.0871, 0.1678], ["C", "16m", 0.1975, 0.3752, 0.416], ["N", "8l", 0.0135, 0.3173, 0], ["N", "16m", 0.1805, 0.1405, 0.1178], ["H", "8l", 0.1192, 0.9248, 0], ["H", "16m", 0.0049, 0.3195, 0.1446], ["H", "16m", 0.2494, 0.3889, 0.3487]], "relaxed_in": "r²SCAN+rVV10", "starting_structure": "a measured one from the Crystallography Open Database"}, "values": {"band_gap_eV": 5.2, "gap_type": "direct", "valence_top_at": "Γ", "conduction_bottom_at": "Γ", "least_direct_gap_eV": 5.2, "band_gap_with_spin_orbit_eV": 5.2}, "ground_state": {"method": "r²SCAN+rVV10", "program": "dft", "energy_above_hull_meV_per_atom": 254, "band_gap_eV": 4.28, "magnetic_order": "none"}, "notes_on_the_results": {"notes": ["Spin–orbit coupling doesn't change the gap in r²SCAN on this structure, and so is taken not to change HSE06's.", "The remaining notes are on the crystal's structure and ground state.", "Its volume ends 5% smaller than in the measured structure from which it began."]}, "run_times": {"this_property": ["HSE06 single point with band energies (64 atoms, 8 k-points, bands at 3 k-points): 35 s on 32 vCPUs (AMD EPYC).", "r²SCAN single point, 2 runs (64 atoms): 11 s (16 k-points) and 17 s (48 k-points) on 16 vCPUs (AMD EPYC).", "r²SCAN single point with band energies, 2 runs (64 atoms, 16 k-points): 33 s (bands at 42 k-points) and 36 s (bands at 52 k-points) on 16 vCPUs (AMD EPYC).", "r²SCAN+SOC single point with band energies (64 atoms, 16 k-points, with a search for the band edges over many further k-points): 35 s on 16 vCPUs (AMD EPYC).", "Together these used 54 vCPU-minutes.", "Of these, the runs added for a study of the band edges with spin–orbit coupling (methods run: r²SCAN, r²SCAN+SOC) used 35 vCPU-minutes.", "A calculation may also rest on runs that weren't added for it."]}}